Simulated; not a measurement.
{"formula": "TaVW", "space_group": "Imma", "property": "Bader charges", "method": {"name": "r²SCAN, with Bader's analysis of the density", "program": "our DFT code", "known_error": "In our tests on over 100 crystals, our DFT code's and VASP's mean charges of an element differed by 0.01 e in the median, and by about 0.3 e at most, in perchlorates, where our DFT code's match a calculation with all the electrons."}, "notes": ["A Bader charge is not an oxidation state: in a salt it's usually smaller, and in an alloy it also counts how the atoms share the space.", "Our own script averages the atoms' charges, and gives any maximum of the density on a bond between two like atoms of a non-metal or metalloid to those atoms.", "Electrons between the atoms, as in an electride, count as an atom's unless the density has a maximum there.", "The values leave out spin–orbit coupling."], "structure": {"cell": {"a": 5.106, "b": 5.2, "c": 7.267}, "sites": [["Ta", "4e", 0, 0.25, 0.6249], ["V", "4c", 0.25, 0.25, 0.25], ["W", "4a", 0, 0, 0]], "relaxed_in": "r²SCAN", "starting_structure": "a calculated one, made by putting other elements into a structure from the Materials Project or the Crystallography Open Database and relaxing it with the learned potential PET-OMat"}, "values": {"mean_charges_e": {"Ta": 0.78, "V": 0.47, "W": -1.25}, "mean_basin_volumes_Å3": {"Ta": 16.4, "V": 11.5, "W": 20.3}}, "ground_state": {"method": "r²SCAN", "program": "our DFT code", "energy_above_hull_meV_per_atom": 12, "magnetic_order": "none"}, "run_times": {"this_property": ["Our DFT code, r²SCAN single point with Bader charges (6 atoms, 10×10×10 k-mesh): 45 s on 4 vCPUs (AMD EPYC)."]}}